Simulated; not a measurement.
{"formula": "Ca2LaSbO6", "space_group": "Pc", "property": "dielectric response", "method": {"name": "r²SCAN perturbation theory, at 0 K", "program": "dft", "known_error": "In our tests against measurements, in r²SCAN, electronic permittivities of main-group and closed-shell compounds were typically 4% too high (65 crystals), and static ones under 20 were 4% off (85, mostly measured at room temperature)."}, "notes": ["The indices and the reflectance, at normal incidence, hold well below the gap and above the vibrations, and the polarisability is by Clausius and Mossotti's relation. A single permittivity is a mean over directions, and the single index and the reflectance follow from the mean electronic permittivity. The principal indices are listed lowest first, and the birefringence is their spread.", "Tensors have x along a and y in the plane of a and b, and a Born tensor is that of the atom at its site's listed position, with a row for each direction of the field. An element's sites are numbered in the structure's order.", "The listed frequencies are harmonic, at Γ and transverse, with each degenerate set given once. Stability away from Γ wasn't calculated.", "The static permittivity is for a cell that keeps its shape, so it leaves out any part from a piezoelectric strain.", "The values leave out spin–orbit coupling.", "The remaining notes are on the crystal's structure and ground state.", "The gap in r²SCAN is typically 20 to 30% too narrow, by our tests."], "values": {"static_permittivity": 18.2, "electronic_permittivity": 3.8, "ionic_permittivity": 14.4, "refractive_index": 1.95, "principal_refractive_indices": [1.934, 1.956, 1.962], "birefringence": 0.028, "reflectance_below_the_gap": 0.104, "electronic_polarisability_Å3_per_formula_unit": 15.7, "static_permittivity_tensor": [[17.0, 0, -1.6], [0, 15.7, 0], [-1.6, 0, 21.9]], "electronic_permittivity_tensor": [[3.84, 0, 0.02], [0, 3.82, 0], [0.02, 0, 3.74]], "born_charges_e": [{"site": "Ca1", "mean": 2.43, "tensor": [[2.5, 0.12, 0.07], [0.02, 2.48, 0.04], [-0.02, 0.09, 2.3]]}, {"site": "Ca2", "mean": 2.54, "tensor": [[2.5, 0.15, -0.18], [-0.01, 2.62, 0.09], [0.06, 0.13, 2.49]]}, {"site": "La", "mean": 4.09, "tensor": [[4.23, 0.23, 0.15], [0.27, 4.17, -0.01], [-0.05, 0.18, 3.86]]}, {"site": "Sb", "mean": 4.52, "tensor": [[4.53, 0.1, -0.02], [0.26, 4.49, -0.11], [0.2, 0.02, 4.54]]}, {"site": "O1", "mean": -2.3, "tensor": [[-2.5, 0.2, -0.34], [0.21, -2.32, -0.21], [-0.41, -0.24, -2.06]]}, {"site": "O2", "mean": -2.21, "tensor": [[-2.38, 0.25, 0.13], [0.24, -2.21, 0.2], [0.12, 0.16, -2.03]]}, {"site": "O3", "mean": -2.32, "tensor": [[-2.05, 0.17, 0.04], [0.27, -2.85, 0.59], [0.02, 0.61, -2.05]]}, {"site": "O4", "mean": -2.23, "tensor": [[-1.92, 0.25, 0.13], [0.24, -2.25, 0.2], [0.13, 0.17, -2.53]]}, {"site": "O5", "mean": -2.32, "tensor": [[-2.69, 0.29, 0.36], [0.26, -1.74, 0.08], [0.29, 0.06, -2.52]]}, {"site": "O6", "mean": -2.2, "tensor": [[-2.21, 0.25, -0.34], [0.24, -2.39, 0.04], [-0.35, 0.04, -2.0]]}], "infrared_active_frequencies_cm-1": [87, 93, 105, 112, 123, 131, 133, 140, 155, 160, 162, 163, 172, 174, 190, 204, 225, 229, 231, 234, 239, 250, 267, 273, 275, 276, 288, 290, 297, 305, 306, 326, 352, 353, 361, 371, 378, 385, 403, 412, 422, 424, 443, 460, 489, 519, 539, 544, 573, 577, 584, 584, 612, 616, 620, 683, 684], "permittivity_that_each_adds": [0.2, 1.36, 0.04, 1.73, 0.42, 0.08, 0.12, 0.08, 1.22, 0.67, 1.83, 0.29, 0.05, 0.08, 0.06, 0.41, 0.22, 0.22, 0.15, 0.02, 0.05, 0.34, 0.4, 0.04, 0.28, 0.11, 0.0, 0.24, 0.01, 0.05, 0.01, 0.1, 0.35, 0.82, 0.41, 0.31, 0.78, 0.0, 0.06, 0.04, 0.02, 0.02, 0.0, 0.01, 0.01, 0.0, 0.0, 0.0, 0.17, 0.05, 0.06, 0.2, 0.0, 0.15, 0.01, 0.0, 0.0], "other_optical_frequencies_cm-1": [], "highest_polar_longitudinal_frequency_cm-1": 698}, "structure": {"cell": {"a": 5.67, "b": 5.891, "c": 9.947, "beta": 124.74}, "sites": [["Ca", "2a", 0, 0.1965, 0], ["Ca", "2a", 0.2312, 0.2475, 0.7476], ["La", "2a", 0.4639, 0.3012, 0.4945], ["Sb", "2a", 0.7293, 0.249, 0.2456], ["O", "2a", 0.0651, 0.0664, 0.2983], ["O", "2a", 0.3927, 0.4312, 0.1938], ["O", "2a", 0.4859, 0.0288, 0.6801], ["O", "2a", 0.6156, 0.2963, 0.0171], ["O", "2a", 0.8511, 0.1983, 0.4758], ["O", "2a", 0.9708, 0.4693, 0.8123]], "relaxed_in": "r²SCAN", "starting_structure": "a calculated one from the Alexandria database"}, "ground_state": {"method": "r²SCAN", "program": "dft", "energy_above_hull_meV_per_atom": 0, "magnetic_order": "none"}, "notes_on_the_results": {"notes": ["Of the 14.4 that the ions add to the mean permittivity, 1.83 comes from the vibration at 162 cm⁻¹ (kinetic energy 35% O, 33% La, 19% Sb and 13% Ca), 1.73 from that at 112 cm⁻¹ (52% La, 27% O and 17% Ca) and 1.36 from that at 93 cm⁻¹ (33% La, 30% O, 19% Ca and 18% Sb). The lowest vibration that adds 0.1 or more is at 87 cm⁻¹ (44% La, 27% Sb and 22% O), and adds 0.20. The polar vibrations' mean frequency, weighted by what each adds and taken over inverse squares, is 155 cm⁻¹.", "The lowest optical vibration's kinetic energy is 44% La, 27% Sb and 22% O, and the highest one's 100% O."]}, "run_times": {"this_property": ["r²SCAN DFPT Γ-point phonons, permittivity and Born charges with their ground state (20 atoms, 36 k-points, further k-points of its own for the field's response): 41 s on 16 vCPUs (AMD EPYC)."]}}